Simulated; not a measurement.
{"title": "Selective deposition: binding and first reactions of Ru(dmbd)(CO)₃ [tricarbonyl(2,3-dimethylbutadiene)ruthenium] on amorphous HfO₂ with 6.7 F per nm²", "notation": "A star marks what is bound to the surface. dmbd is 2,3-dimethylbutadiene and CO is carbonyl.", "series": [{"series": "Selective deposition: Ru(dmbd)(CO)₃ [tricarbonyl(2,3-dimethylbutadiene)ruthenium] on each surface", "what_changes": "the surface"}, {"series": "Selective deposition: each precursor on amorphous HfO₂ with 6.7 F per nm²", "what_changes": "the precursor"}], "method": {"slab": "The slab was cut from a glass that the learned potential PET-MAD-S 1.6 quenched from the melt, and that r²SCAN+rVV10 relaxed to zero stress. Its lower part is held, and carries three split water molecules. That potential placed the water, and annealed the slab, and r²SCAN+rVV10 then chose among several forms. The top's F atoms took the places of the hydroxyls from four split water molecules. For this record DFT relaxed all but the 49 held atoms of the slab's 97 (Hf₂₈H₆O₅₅F₈), in a periodic cell of 11.05 by 10.82 Å at 92° (1.19 nm²) that is 35 Å high.", "dft": "Plane-wave PAW DFT, with a cutoff of 570 eV (around which the plane waves fade out), the Γ point alone, Gaussian smearing of 0.01 eV and a dipole correction. Each gas is one molecule in a box, at the same cutoff. Structures were converged on r²SCAN+rVV10's own forces, to 0.03 eV/Å unless a doubt says otherwise, by our optimiser, in which a learned potential only chooses the next point. Each energy is then a single point with a search for lower electronic states, magnetic ones included. The values in HSE06-D3(BJ), optB88-vdW, rev-vdW-DF2 and ωB97M-V are such single points on r²SCAN+rVV10's structures, and not those methods' own minima or saddles.", "search_for_poses": "Poses of the whole molecule were proposed by the learned potential PET-MAD-S 1.6.0 and another learned potential, from 240 starts and by brief heating. DFT relaxed 6 of the lowest. The bound state is the lowest that stayed whole, of those and of the reactions' own starts, and a lower one may exist.", "search_for_reactions": "The sorts of reaction were chosen by rule, from the molecule's groups and the face's sites. Each was searched with the potential PET-MAD (PET-MAD-S 1.6, learned from r²SCAN without spin), with D3(BJ) added, from many docked starts at a few sites of each kind and from the lowest poses, by climbing from half-made bonds and by driving them. A second search with a learned potential proposed further paths. DFT followed the likeliest paths of the likeliest sorts, going by their tops and by how firmly their products are held. A product is its own path's, and a lower one may lie at another site. A saddle has a negative curvature in DFT, and was followed down on both sides. No barrier was searched for between the gas, the bound state and a path's own start. A lower path, or another reaction altogether, may exist.", "warnings": "The optimiser's points go through the program's interface for dynamics, which can warn of a trajectory's energy whenever the search jumps to an unrelated structure. A real change of electronic state at a given structure shows against its single point, and is then listed as a doubt.", "states": "All of these are r²SCAN+rVV10's, unless a key names another method. An atom's number is its place in the cell, and a bonded neighbour is any atom within about 1.3 times the sum of the covalent radii, which at a saddle can be a mere contact. Energies count from the surface before the step, with any arriving gas far away. An imaginary wavenumber is from DFT's curvature along a direction that the optimiser's model gave, so its size is a lower limit. A slab's gap and edges are those of the whole thin slab at its k-points, surface states and underside included, so they aren't the material's own. Where a molecule has no bound empty level, its LUMO is a state of its box. The dipole is the whole cell's, and is positive where its positive end is on top. Lists of vibrations hold the other atoms still, and so can give a smaller imaginary one. Positions are those of the molecule and the atoms that hold it, with the vacuum along +z."}, "known_errors": ["This method's transition states missed our check against measurements: r²SCAN+rVV10 put 18 of 19, mostly of small molecules on silicon and metals, lower against the gas than experiments do, and was off by 0.38 eV on average (76% of their mean size, or 3.7 decades in a rate at 250 °C), and rev-vdW-DF2 by 0.30 eV (59%). A second check judged r²SCAN+rVV10's mean errors by pass marks that we fixed beforehand. Its measurements are mostly of small molecules, and its desorptions mostly of weakly bound ones, near 200 K. The 55 free-energy barriers to desorption from metals were 22% off, mostly too high, which passes, but is no better than guessing one value for all (rev-vdW-DF2 was 30% off, mostly too low, and misses). Without Au and Ag r²SCAN+rVV10's error is 32%, which would miss. The 31 on bare oxides and graphite were 18% off, which passes (rev-vdW-DF2 was 29% off, and misses). The 20 prefactors of desorption were 1.5 decades off, mostly too high, which only just passes, but is no better than guessing one value for all. The 16 free-energy barriers to a first reaction on metals were 26% off, mostly too low, which misses (rev-vdW-DF2 was 26% off, mostly too low, and misses). The 14 free-energy barriers to a layer's decomposition on metals were 51% off, mostly too high, which misses, and is no better than guessing one value for all (rev-vdW-DF2 was 50% off, and misses). The worst was four times too high, in a perfect layer that left its fragments no free site, and 3 more layers gave no value. The 10 chances that a precursor reacts at a collision were 4.2 decades off, too high in 8, which misses, and is no better than guessing one value for all (rev-vdW-DF2 was 4.0 decades off, too high in 8, and misses). About half of those references are our estimates from the dose that saturates a face, whereas the calculation is for its best site. The 12 chances that H₂ or CH₄ reacts at a collision with a metal were 1.6 decades off, too high in 12, which passes (rev-vdW-DF2 was 1.0 decades off, too high in 10, and passes). The 43 full layers' densities were 27% off, which misses. On metals the outcome was right for 42 of 43 molecules that react on heating, and 18 of 27 that leave whole, which misses. Another 5 of its slowest cases hadn't ended. No rate was checked for a precursor of Mo, Ru or Hf, on a native oxide, or for any precursor on a layer.", "In r²SCAN+rVV10, 39 bound states moved by 0.02 eV on average (1% of the binding), and by 0.2 eV at most. The tops of 34 fastest reactions moved by 0.11 eV (11% of the barrier): four were lower by 0.1 to 0.5 eV, and three were higher, the worst by 0.8 and 1.2 eV. Once a slower reaction's top fell by 0.5 eV, which made it the fastest. Both searches share their potentials and their rules for sites, so they can miss the same path.", "Outside the rates, energies are electronic ones, extrapolated to no smearing, with no zero-point, thermal or entropy terms and no spin–orbit coupling. They hold for this slab and coverage, and the slab's size wasn't varied for this case.", "The face is one ideal slab, without steps, defects or impurities other than any that its description names, and it carries one such molecule in each cell.", "These are calculated steps on ideal slabs, and no forecast of whether or where a film grows, even where the methods agree. A rule that we built on such steps called 22 of 50 published cases of selective deposition rightly (44%), where always saying “no selectivity” gets 25.", "The fluorinated HfO₂ slab isn't in its lowest form. The values here count from the slab as it was prepared, unless they say otherwise."], "doubts": ["This is one patch of 1.2 nm² of one glass, whose sites differ from each other and from other patches'."], "binding": {"value": {"quantity": "adsorption energy, which is negative where it binds. With its sign turned it's the barrier to desorption, if none lies in the way of adsorption", "eV": {"r²SCAN+rVV10": -1.22, "HSE06-D3(BJ)": -1.25, "optB88-vdW": -1.22, "rev-vdW-DF2": -0.91, "ωB97M-V": -1.18}, "agreement": "The slab's 5 methods with dispersion agree on the sign, and span 0.34 eV, or 28% of r²SCAN+rVV10's value."}, "relaxed_poses_above_the_lowest_in_r²SCAN+rVV10_eV": "0.00, 0.00, 0.00, 0.00, 0.02, 0.14. These are the relaxations' own energies, before any search for a lower magnetic state.", "held_by": "2 bonds between its O and the face's Hf", "shortest_distances_Å": {"its O to the face's Hf": 2.57}, "states": {"the surface alone": {"bonded_neighbours_Å": {"Hf71": "O56 1.97, O80 2.04, O61 2.09, O67 2.12, F70 2.09, F96 2.14", "Hf73": "O59 1.94, O63 2.03, O76 2.10, O66 2.18, O67 2.43, F77 2.05"}, "bader_charges_e": {"Hf71": 2.73, "Hf73": 2.7}, "gap_eV": {"r²SCAN+rVV10": 4.34, "HSE06-D3(BJ)": 5.45}, "band_edges_from_the_vacuum_eV": {"r²SCAN+rVV10": {"highest_filled": -7.09, "lowest_empty": -2.74}, "HSE06-D3(BJ)": {"highest_filled": -7.78, "lowest_empty": -2.34}}, "dipole_e_Å": -0.4}, "the free molecule": {"bonded_neighbours_Å": {"Ru98": "C117 1.91, C115 1.91, C119 1.91, C104 2.20, C99 2.20, C102 2.21, C100 2.21", "O116": "C115 1.15", "O118": "C117 1.15"}, "bader_charges_e": {"Ru98": 0.87, "O116": -1.19, "O118": -1.19}, "homo_lumo_gap_eV": {"r²SCAN+rVV10": 4.22, "HSE06-D3(BJ)": 5.02}}, "the bound molecule": {"bonded_neighbours_Å": {"Hf71": "O56 1.99, O80 2.05, O61 2.11, O67 2.12, O116 2.61, F70 2.10, F96 2.15", "Hf73": "O59 1.95, O63 2.03, O76 2.12, O66 2.17, O67 2.47, O118 2.57, F77 2.09", "Ru98": "C117 1.88, C115 1.89, C119 1.93, C104 2.21, C99 2.21, C102 2.22, C100 2.23", "O116": "C115 1.16, Hf71 2.61", "O118": "C117 1.16, Hf73 2.57"}, "bader_charges_e": {"Hf71": 2.75, "Hf73": 2.71, "Ru98": 0.88, "O116": -1.24, "O118": -1.25, "sum over the atoms from the gas": 0.02}, "gap_eV": {"r²SCAN+rVV10": 3.8, "HSE06-D3(BJ)": 4.63}, "dipole_e_Å": 0.19}}, "vibrations": {"method": "r²SCAN+rVV10, harmonic, with imaginary wavenumbers written as negative", "moving_atoms": "C9H10O3Ru", "zero_point_energy_less_the_reactants_eV": 0.03, "wavenumbers_per_cm": [3201, 3200, 3136, 3125, 3119, 3118, 3093, 3083, 3024, 3013, 2092, 2002, 1924, 1512, 1503, 1495, 1491, 1471, 1464, 1429, 1410, 1399, 1356, 1281, 1205, 1049, 1041, 1025, 1007, 1003, 953, 939, 922, 827, 796, 730, 625, 606, 578, 540, 521, 520, 485, 484, 473, 470, 449, 445, 420, 396, 381, 357, 333, 207, 191, 175, 164, 156, 139, 139, 117, 90, 74, 69, 57, 42, 36, 32, 21]}, "positions_Å": "O56 6.85 6.84 13.42; O59 6.70 10.47 13.55; O61 8.32 4.75 14.74; O63 8.49 12.60 14.31; O66 6.11 12.76 15.02; O67 7.87 8.67 14.90; F70 6.73 5.36 16.79; Hf71 7.49 6.62 15.29; Hf73 7.49 11.09 15.22; O76 9.52 10.51 15.33; F77 5.98 10.91 16.65; O80 9.50 6.82 15.62; F96 5.46 7.10 15.83; Ru98 8.74 9.87 19.48; C99 9.57 8.34 20.85; C100 10.58 8.69 19.90; C101 11.21 7.65 19.02; C102 10.93 10.07 19.82; C103 11.91 10.59 18.82; C104 10.22 10.96 20.70; H105 9.20 7.32 20.81; H106 9.57 8.77 21.85; H107 10.54 6.80 18.89; H108 11.49 8.04 18.05; H109 12.12 7.28 19.50; H110 11.88 10.06 17.87; H111 12.93 10.47 19.21; H112 11.76 11.66 18.63; H113 10.36 12.02 20.54; H114 10.07 10.68 21.74; C115 7.97 8.58 18.32; O116 7.52 7.78 17.62; C117 8.52 11.25 18.23; O118 8.35 12.08 17.43; C119 7.23 10.26 20.62; O120 6.34 10.48 21.31"}, "reactions": [{"sort": "loss of its CO to the gas", "equation": "Ru(dmbd)(CO)₃ → Ru(dmbd)(CO)₂* + CO", "reacting_bonds": {"where_the_path's_search_began": "at a F atom bonded to two Hf", "bonds_to_form": ["Ru98–F77"], "bonds_to_break": ["Ru98–C117"]}, "outcome": "One saddle was found on the path.", "values": [{"quantity": "barrier, from the bound molecule to the highest saddle", "eV": {"r²SCAN+rVV10": 1.3, "HSE06-D3(BJ)": 1.37, "optB88-vdW": 1.24, "rev-vdW-DF2": 1.32, "ωB97M-V": 1.22}, "agreement": "The slab's 5 methods with dispersion span 0.15 eV, or 12% of r²SCAN+rVV10's value."}, {"quantity": "energy of the highest saddle, from the reactants apart", "eV": {"r²SCAN+rVV10": 0.09, "HSE06-D3(BJ)": 0.12, "optB88-vdW": 0.02, "rev-vdW-DF2": 0.41, "ωB97M-V": 0.04}, "agreement": "The slab's 5 methods with dispersion agree on the sign, and span 0.39 eV, about a value near zero."}, {"quantity": "reaction energy with all the products on the surface, from the reactants apart", "eV": {"r²SCAN+rVV10": -0.2, "HSE06-D3(BJ)": -0.26, "optB88-vdW": -0.22, "rev-vdW-DF2": 0.18, "ωB97M-V": -0.43}, "agreement": "The slab's 5 methods with dispersion disagree on the sign, and span 0.61 eV, or 305% of r²SCAN+rVV10's value."}, {"quantity": "reaction energy with the by-product in the gas, from the reactants apart", "eV": {"r²SCAN+rVV10": 0.38, "HSE06-D3(BJ)": 0.22, "optB88-vdW": 0.33, "rev-vdW-DF2": 0.64, "ωB97M-V": 0.07}, "agreement": "The slab's 5 methods with dispersion agree on the sign, and span 0.57 eV, or 150% of r²SCAN+rVV10's value."}, {"quantity": "desorption energy of the by-product, which includes the surface's relaxation afterwards, with no barrier searched for", "eV": {"r²SCAN+rVV10": 0.58, "HSE06-D3(BJ)": 0.48, "optB88-vdW": 0.54, "rev-vdW-DF2": 0.47, "ωB97M-V": 0.5}, "agreement": "The slab's 5 methods with dispersion agree on the sign, and span 0.11 eV, or 19% of r²SCAN+rVV10's value."}], "states": [{"state": "the path's start", "is": "a minimum", "energy_eV": -1.13, "lengths_Å": {"Ru98–F77": 3.79, "Ru98–C117": 1.88}, "bonded_neighbours_Å": {"F77": "Hf73 1.96", "Ru98": "C117 1.88, C119 1.91, C115 1.92, C99 2.21, C100 2.21, C102 2.22, C104 2.23", "C117": "O118 1.16, Ru98 1.88"}, "bader_charges_e": {"F77": -0.76, "Ru98": 0.87, "C117": 0.95, "sum over the atoms from the gas": 0.04}, "gap_eV": {"r²SCAN+rVV10": 3.82, "HSE06-D3(BJ)": 4.63}, "dipole_e_Å": 0.41, "other_bonds_since_the_reactants": "Hf74–O118 formed, and Hf74–F77 parted"}, {"state": "the saddle", "is": "a saddle", "energy_eV": 0.09, "lengths_Å": {"Ru98–F77": 2.72, "Ru98–C117": 2.54}, "angles_deg": {"C117–Ru98–F77": 62}, "imaginary_wavenumber_per_cm": 144, "bonded_neighbours_Å": {"F77": "Hf73 2.09, Hf74 2.34", "Ru98": "C115 1.89, C119 1.89, C99 2.10, C100 2.20, C104 2.26, C102 2.27, Hf73 3.38", "C117": "O118 1.14, Hf74 2.63"}, "bader_charges_e": {"F77": -0.79, "Ru98": 0.77, "C117": 1.04}, "gap_eV": {"r²SCAN+rVV10": 2.47, "HSE06-D3(BJ)": 3.26}, "dipole_e_Å": 0.42, "other_bonds_since_the_reactants": "Hf73–Ru98 and Hf74–C117 formed"}, {"state": "the path's end", "is": "a minimum", "energy_eV": -0.2, "lengths_Å": {"Ru98–F77": 2.31, "Ru98–C117": 3.43}, "bonded_neighbours_Å": {"F77": "Hf73 2.15, Hf74 2.39, Ru98 2.31", "Ru98": "C119 1.87, C115 1.89, C99 2.10, C100 2.20, C104 2.21, C102 2.25, F77 2.31", "C117": "O118 1.12, Hf74 2.57"}, "bader_charges_e": {"F77": -0.78, "Ru98": 0.78, "C117": 1.19}, "gap_eV": {"r²SCAN+rVV10": 2.99, "HSE06-D3(BJ)": 3.87}, "dipole_e_Å": 0.31, "other_bonds_since_the_reactants": "Hf74–C117 formed"}, {"state": "the surface after the step", "is": "a minimum", "lengths_Å": {"Ru98–F77": 2.28}, "bonded_neighbours_Å": {"F77": "Hf73 2.21, Hf74 2.31, Ru98 2.28", "Ru98": "C119 1.87, C115 1.90, C99 2.10, C100 2.20, C104 2.21, C102 2.25, F77 2.28"}, "bader_charges_e": {"F77": -0.78, "Ru98": 0.78}, "gap_eV": {"r²SCAN+rVV10": 3.24, "HSE06-D3(BJ)": 4.13}, "band_edges_from_the_vacuum_eV": {"r²SCAN+rVV10": {"highest_filled": -5.91, "lowest_empty": -2.67}, "HSE06-D3(BJ)": {"highest_filled": -6.39, "lowest_empty": -2.26}}, "dipole_e_Å": 0.21}, {"state": "the leaving gas", "is": "a molecule of CO", "bonded_neighbours_Å": {"C117": "O118 1.13"}, "bader_charges_e": {"C117": 1.21}, "homo_lumo_gap_eV": {"r²SCAN+rVV10": 7.82, "HSE06-D3(BJ)": 9.19}}], "vibrations_at_its_top": {"method": "r²SCAN+rVV10, harmonic, with imaginary wavenumbers written as negative", "moving_atoms": "C9H10FO3Ru", "zero_point_energy_less_the_reactants_eV": 0.0, "wavenumbers_per_cm": [3183, 3172, 3138, 3131, 3094, 3091, 3089, 3086, 3020, 3018, 2098, 2052, 1989, 1512, 1509, 1490, 1487, 1471, 1464, 1437, 1407, 1397, 1349, 1270, 1207, 1053, 1043, 1037, 1022, 1014, 998, 949, 918, 860, 796, 728, 625, 589, 568, 540, 517, 504, 480, 467, 459, 452, 425, 418, 416, 361, 340, 329, 291, 257, 213, 202, 199, 166, 156, 137, 135, 109, 106, 96, 87, 68, 60, 55, 39, 32, 23, -149]}, "positions_Å": {"the saddle": "Hf73 7.81 0.24 15.22; Hf74 4.65 1.61 15.94; F77 6.20 -0.05 16.51; Ru98 7.59 1.35 18.40; C99 8.80 1.06 20.09; C100 7.68 0.17 20.26; C101 6.79 0.25 21.46; C102 7.50 -0.78 19.20; C103 6.33 -1.71 19.13; C104 8.43 -0.73 18.12; H105 8.88 1.88 20.80; H106 9.77 0.67 19.79; H107 6.80 1.26 21.87; H108 5.76 -0.03 21.26; H109 7.17 -0.42 22.24; H110 5.47 -1.38 19.72; H111 6.64 -2.69 19.53; H112 6.01 -1.85 18.10; H113 8.20 -1.41 17.30; H114 9.49 -0.60 18.29; C115 7.07 3.00 19.13; O116 6.87 4.01 19.64; C117 5.05 1.37 18.53; O118 4.46 1.31 19.49; C119 8.85 2.29 17.36; O120 9.76 2.90 16.99", "the surface after the step": "Hf73 7.82 0.28 15.25; Hf74 4.60 1.63 15.91; F77 6.19 0.17 16.73; Ru98 7.71 0.88 18.28; C99 8.82 0.61 20.04; C100 7.67 -0.26 20.16; C101 6.71 -0.12 21.31; C102 7.51 -1.20 19.11; C103 6.29 -2.05 18.95; C104 8.49 -1.18 18.06; H105 8.88 1.43 20.75; H106 9.80 0.19 19.82; H107 6.73 0.90 21.70; H108 5.68 -0.37 21.04; H109 7.01 -0.79 22.12; H110 5.41 -1.66 19.46; H111 6.49 -3.05 19.36; H112 6.04 -2.17 17.90; H113 8.27 -1.81 17.21; H114 9.55 -1.12 18.29; C115 6.89 2.42 19.00; O116 6.48 3.35 19.53; C119 9.02 1.91 17.42; O120 9.93 2.55 17.12"}}], "rates": {"about": "Rates are by transition-state theory, from each named method's energies on r²SCAN+rVV10's structures, with a value for each temperature. The spread is the range of the methods' logarithms. rev-vdW-DF2 and optB88-vdW are close kin, so their agreement shows little. Gases are ideal, with their translation, rigid rotation, symmetry number and spin. Calculated vibrations are r²SCAN+rVV10's harmonic ones, of the whole molecule and of the surface's light atoms that it engages. A small imaginary one counts as real, and any under 50 cm⁻¹ is raised to that. Every site is taken to cover 0.2 nm², to match the calculated one, to ignore its neighbours and to trap each molecule that strikes it while it's empty. Desorption follows from that by detailed balance. “At once” marks a constant over kT/h, about 10¹³ s⁻¹, where this theory fails and no spread is given. A reaction's rate is how fast an unreacted site is converted for good, if that were its only reaction. A product can fall back until its by-product leaves, or until a further step uses it up, which is assumed to take a second. Only the time that a site spends unreacted is counted, so a rate can exceed that step's. The rate includes the wait for a molecule, so it can't exceed the collisions, and methods that all reach that limit may still differ on the barrier. Tunnelling, other conformers and a weakly bound molecule's free gliding are left out, so the spread isn't the whole error. These are single steps on an ideal face, and not rates of growth.", "celsius": [150, 250, 350, 450], "gas_pressure_Pa": 10, "log10_collisions_with_a_site_per_second": [4.2, 4.1, 4.1, 4.1], "the_whole_molecule": {"vibrations": "calculated", "entropy_of_adsorption_J_per_mol_K_at_250_C_and_1_bar": -210, "desorption": {"log10_prefactor_per_second_at_250_C": 18.9, "arrhenius_activation_energy_eV_at_250_C": {"r²SCAN+rVV10": 1.11, "rev-vdW-DF2": 0.8, "optB88-vdW": 1.1, "HSE06-D3(BJ)": 1.14, "ωB97M-V": 1.07}, "log10_rate_constant_per_second": {"r²SCAN+rVV10": [5.7, 8.3, 9.9, 11.1], "rev-vdW-DF2": [9.4, 11.2, 12.4, "at once"], "optB88-vdW": [5.7, 8.3, 10.0, 11.2], "HSE06-D3(BJ)": [5.3, 7.9, 9.7, 10.9], "ωB97M-V": [6.1, 8.6, 10.2, 11.4], "spread": [4.1, 3.3, 2.7, null]}}, "log10_share_of_sites_taken_if_it_did_not_react": {"r²SCAN+rVV10": [-1.5, -4.1, -5.8, -7.1], "rev-vdW-DF2": [-5.2, -7.1, -8.3, -9.2], "optB88-vdW": [-1.5, -4.1, -5.8, -7.1], "HSE06-D3(BJ)": [-1.1, -3.8, -5.5, -6.8], "ωB97M-V": [-1.9, -4.4, -6.1, -7.3], "spread": [4.1, 3.3, 2.8, 2.4]}}, "reactions": [{"equation": "Ru(dmbd)(CO)₃ → Ru(dmbd)(CO)₂* + CO", "vibrations": "calculated", "over_its_transition_state_from_the_bound_molecule": {"log10_prefactor_per_second_at_250_C": 13.2, "arrhenius_activation_energy_eV_at_250_C": {"r²SCAN+rVV10": 1.3, "rev-vdW-DF2": 1.31, "optB88-vdW": 1.23, "HSE06-D3(BJ)": 1.37, "ωB97M-V": 1.21}, "log10_rate_constant_per_second": {"r²SCAN+rVV10": [-2.2, 0.7, 2.7, 4.2], "rev-vdW-DF2": [-2.4, 0.6, 2.6, 4.1], "optB88-vdW": [-1.4, 1.4, 3.3, 4.6], "HSE06-D3(BJ)": [-3.1, 0.0, 2.2, 3.7], "ωB97M-V": [-1.2, 1.6, 3.4, 4.8], "spread": [1.9, 1.6, 1.2, 1.1]}}, "log10_reverse_rate_constant_per_second": {"r²SCAN+rVV10": [9.0, 9.7, 10.1, 10.4], "rev-vdW-DF2": [9.7, 10.2, 10.5, 10.8], "optB88-vdW": [9.6, 10.1, 10.5, 10.8], "HSE06-D3(BJ)": [7.9, 8.8, 9.4, 9.8], "ωB97M-V": [6.9, 8.0, 8.7, 9.2], "spread": [2.8, 2.2, 1.8, 1.6]}, "desorption_of_its_by_product": {"log10_prefactor_per_second_at_250_C": 15.7, "arrhenius_activation_energy_eV_at_250_C": {"r²SCAN+rVV10": 0.48, "rev-vdW-DF2": 0.37, "optB88-vdW": 0.45, "HSE06-D3(BJ)": 0.38, "ωB97M-V": 0.4}, "log10_rate_constant_per_second": {"r²SCAN+rVV10": [10.0, 11.1, 11.8, 12.3], "rev-vdW-DF2": [11.3, 12.2, 12.7, 13.1], "optB88-vdW": [10.4, 11.4, 12.1, 12.6], "HSE06-D3(BJ)": [11.1, 12.0, 12.6, 13.0], "ωB97M-V": [11.0, 11.9, 12.5, 12.9], "spread": [1.3, 1.1, 0.9, 0.8]}}, "log10_chance_that_a_colliding_molecule_reacts_before_it_leaves": {"r²SCAN+rVV10": [-8.0, -7.5, -7.2, -7.0], "rev-vdW-DF2": [-11.8, -10.6, -9.8, -9.2], "optB88-vdW": [-7.2, -6.9, -6.7, -6.5], "HSE06-D3(BJ)": [-8.3, -7.9, -7.5, -7.2], "ωB97M-V": [-7.3, -7.0, -6.8, -6.6], "spread": [4.6, 3.7, 3.1, 2.7]}, "log10_rate_per_site_per_second": {"r²SCAN+rVV10": [-3.8, -3.4, -3.1, -2.9], "rev-vdW-DF2": [-7.6, -6.5, -5.7, -5.1], "optB88-vdW": [-3.0, -2.8, -2.6, -2.4], "HSE06-D3(BJ)": [-4.2, -3.7, -3.4, -3.1], "ωB97M-V": [-3.1, -2.9, -2.7, -2.5], "spread": [4.6, 3.7, 3.1, 2.7]}}]}, "run_times": ["placing of the adsorbate's starts, by geometry alone: 5 s on 4 vCPUs (AMD EPYC).", "relaxations with a learned potential, and not DFT, 2 runs (120 atoms): 2 to 53 s each on one shared H100.", "anneals by molecular dynamics, and relaxations with a learned potential, and not DFT, 2 runs (118 to 120 atoms): 29 to 48 s each on one shared H100.", "search for poses with the learned potential PET-MAD-S 1.6.0 and D3 (120 atoms): 1,851 s on 16 vCPUs (AMD EPYC).", "r²SCAN+rVV10 relaxation, with the learned potential PET-MAD choosing the steps, 11 runs (97 to 120 atoms): 45 to 349 s each on 16 vCPUs (AMD EPYC, Intel Xeon).", "r²SCAN+rVV10 single point, with a search for lower electronic states, 9 runs (97 to 120 atoms): 104 to 1,140 s each on 16 vCPUs (AMD EPYC, Intel Xeon).", "r²SCAN+rVV10 relaxation of a molecule in the DFT code, with the learned potential PET-MAD choosing the steps (23 atoms): 41 s on 16 vCPUs (AMD EPYC).", "r²SCAN+rVV10 single point of a molecule in the DFT code, with a search for lower electronic states (23 atoms): 57 s on 16 vCPUs (Intel Xeon).", "search for the step's paths with the learned potential PET-MAD and D3(BJ) (120 atoms): 4,818 s on 16 vCPUs (AMD EPYC).", "first guesses at the step's saddles with the learned potential PET-MAD and D3(BJ) (120 atoms): 522 s on 16 vCPUs (AMD EPYC).", "searches for saddles and their ends with a learned potential, and not DFT, 3 runs (120 atoms): 44 to 368 s each on one shared H100.", "turning groups about their bonds, with no energies: 3 s on 4 vCPUs (AMD EPYC).", "checks of the proposed structures with the learned potential PET-MAD and D3(BJ) (120 atoms): 657 s on 8 vCPUs (AMD EPYC).", "r²SCAN+rVV10 search for saddles and their ends in the DFT code, with the learned potential PET-MAD choosing the steps (120 atoms): 1,718 s on 32 vCPUs (AMD EPYC).", "r²SCAN+rVV10 relaxation of a molecule in the DFT code, with the learned potential PET-MAD choosing the steps (2 atoms): 21 s on 8 vCPUs (AMD EPYC).", "r²SCAN+rVV10 single point of a molecule in the DFT code, with a search for lower electronic states (2 atoms): 21 s on 8 vCPUs (AMD EPYC).", "rev-vdW-DF2 single point of a molecule in the DFT code, with a search for lower electronic states (23 atoms): 33 s on 16 vCPUs (Intel Xeon).", "optB88-vdW single point of a molecule in the DFT code, with a search for lower electronic states (23 atoms): 117 s on 16 vCPUs (Intel Xeon).", "HSE06-D3(BJ) single point of a molecule in the DFT code, with a search for lower electronic states (23 atoms): 132 s on 16 vCPUs (AMD EPYC).", "ωB97M-V single point of a molecule in the DFT code, with a search for lower electronic states (23 atoms): 105 s on 16 vCPUs (AMD EPYC).", "rev-vdW-DF2 single point of a molecule in the DFT code, with a search for lower electronic states (2 atoms): 32 s on 8 vCPUs (AMD EPYC).", "optB88-vdW single point of a molecule in the DFT code, with a search for lower electronic states (2 atoms): 33 s on 8 vCPUs (AMD EPYC).", "HSE06-D3(BJ) single point of a molecule in the DFT code, with a search for lower electronic states (2 atoms): 34 s on 8 vCPUs (AMD EPYC).", "ωB97M-V single point of a molecule in the DFT code, with a search for lower electronic states (2 atoms): 59 s on 8 vCPUs (AMD EPYC).", "rev-vdW-DF2 single point, with a search for lower electronic states, 2 runs (97 to 120 atoms): 103 to 114 s each on 16 vCPUs (AMD EPYC, Intel Xeon).", "optB88-vdW single point, with a search for lower electronic states, 2 runs (97 to 120 atoms): 63 to 152 s each on 16 vCPUs (AMD EPYC).", "HSE06-D3(BJ) single point, with a search for lower electronic states (97 atoms): 26 s on one H200.", "ωB97M-V single point, with a search for lower electronic states (97 atoms): 55 s on one H200.", "rev-vdW-DF2 single points on 4 structures in the DFT code, with a search for lower electronic states (120 atoms): 725 s on 16 vCPUs (AMD EPYC).", "optB88-vdW single points on 4 structures in the DFT code, with a search for lower electronic states (120 atoms): 717 s on 16 vCPUs (AMD EPYC).", "HSE06-D3(BJ) single points on 4 structures in the DFT code, with a search for lower electronic states (120 atoms): 5,380 s on 16 vCPUs (Intel Xeon).", "ωB97M-V single points on 4 structures in the DFT code, with a search for lower electronic states (120 atoms): 13,225 s on 16 vCPUs (AMD EPYC).", "r²SCAN+rVV10 force constants by finite differences in the DFT code, 10 runs (23 to 120 atoms): 145 to 4,936 s each on 16 vCPUs (AMD EPYC, Intel Xeon).", "HSE06-D3(BJ) single point, with a search for lower electronic states (120 atoms): 714 s on 16 vCPUs (Intel Xeon).", "ωB97M-V single point, with a search for lower electronic states (120 atoms): 2,473 s on 16 vCPUs (AMD EPYC).", "r²SCAN+rVV10 force constants by finite differences in the DFT code (2 atoms): 128 s on 8 vCPUs (Intel Xeon)."]}